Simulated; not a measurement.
{"formula": "Fe3Pd13", "space_group": "Amm2", "property": "magnetic moments under pressure", "method": {"name": "r²SCAN, from cells of slightly less and more volume with the shape and atoms relaxed, at 0 K", "program": "dft", "known_error": "In our tests of r²SCAN on three strongly magnetic metals, the net moment's fall with pressure was within 12% of the measured one in two of them, but three times too small in YFe₂, and in 29 crystals whose d ln m/d ln V was 1 or more, another meta-GGA found no magnetic order in half, and typically differed by a factor of two in the rest."}, "notes": ["The remaining notes are on the crystal's structure and ground state.", "r²SCAN puts the magnetic metals Cr, Fe and Co too low in energy beside many of their compounds, so one that has been made can seem unstable, most of all where that element is among its competing phases.", "r²SCAN can give a metal moments that are too large, or that the real one lacks, and can choose the wrong order."], "values": {"log_moment_slope_with_log_volume": 0.11, "hydrostatic_bulk_modulus_GPa": 182}, "structure": {"cell": {"a": 7.696, "b": 7.646, "c": 7.918}, "sites": [["Fe", "2a", 0, 0, 0], ["Fe", "4c", 0.2609, 0, 0.2768], ["Pd", "2a", 0, 0, 0.5184], ["Pd", "2b", 0.5, 0, 0.0245], ["Pd", "2b", 0.5, 0, 0.5183], ["Pd", "4c", 0.2399, 0, 0.7696], ["Pd", "4d", 0, 0.2255, 0.2617], ["Pd", "4e", 0.5, 0.2477, 0.2713], ["Pd", "8f", 0.2445, 0.2418, 0.0205]], "relaxed_in": "r²SCAN", "starting_structure": "a calculated one from the Alexandria database"}, "ground_state": {"method": "r²SCAN", "program": "dft", "energy_above_hull_meV_per_atom": 17, "magnetic_order": "ferromagnetic"}, "notes_on_the_results": {"notes": ["With 2% less and more volume (steps of 0.02 in ln V), and the shape and atoms relaxed, in the same magnetic order, the pressure changes by +3.83 and −3.44 GPa, which is a bulk modulus of 182 GPa. Each 1% of volume changes a by 0.31%, b by 0.30% and c by 0.39%.", "The integral of the spin density's size, which is 0.99 μB per atom, changes by −0.24% when squeezed and by +0.20% when stretched, so d ln m/d ln V is 0.11. The net moment changes by −0.024 and +0.018 μB per formula unit."]}, "run_times": {"this_property": ["r²SCAN relaxation in a fixed cell, 6 runs (16 atoms, 392 k-points, spin-polarised): from 66 s (1 step) to 2.0 min (3 steps) on 16 vCPUs (AMD EPYC), summing to 9.4 min."]}}